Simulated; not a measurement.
{"formula": "Zr6Pd5Cu", "space_group": "P-1", "property": "magnetic ground state among collinear orders", "method": {"name": "r²SCAN", "program": "dft", "known_error": "On metals with no moment on V to Ni or in an f shell in our tests, it told rightly whether a magnet has a net moment or is an antiferromagnet in 4 of 7, gave moments to 7 of 18 that have no magnetic order, and made weak magnets' moments several times too large. Its competing phases and elements may have used any of our builds. Put on one zero, their energies agreed within 0.13 meV per atom in nine of ten, but about one magnetic run in fifty ended in another state."}, "notes": ["The moments are spins alone, and a site's is that within a sphere whose radius is about 0.4 of its atom's shortest bond.", "A label such as Zr1 counts that element's sites, in the structure's order.", "r²SCAN can give a metal moments that are too large, or that the real one lacks, and can choose the wrong order."], "caution": "Some of these results are doubtful; see the notes after them.", "structure": {"cell": {"a": 4.771, "b": 6.914, "c": 7.861, "alpha": 64.21, "beta": 73.68, "gamma": 90.12}, "sites": [["Zr", "2i", 0.1864, 0.4316, 0.644], ["Zr", "2i", 0.2011, 0.9121, 0.6804], ["Zr", "2i", 0.4934, 0.7267, 0.0425], ["Pd", "1a", 0, 0, 0], ["Pd", "2i", 0.2787, 0.8738, 0.3271], ["Pd", "2i", 0.279, 0.3003, 0.3182], ["Cu", "1c", 0, 0.5, 0]], "relaxed_in": "r²SCAN", "starting_structure": "a calculated one from the Alexandria database"}, "values": {"magnetic_order": "antiferromagnetic", "kind_of_order_is_decided_in_this_method": true, "net_moment_μB_per_formula_unit": 0.0, "site_moments_μB": {"Zr1": [0.43, -0.43], "Zr2": [0.04, -0.04], "Zr3": [0.2, -0.2]}, "list_of_orders": [{"order": "the ground state's order (spins opposed in none of the Zr1–Zr1 pairs at 3.02 Å, all at 3.11 Å, none of the Zr3–Zr3 pairs at 3.46 Å and none at 3.52 Å)", "energy_meV_per_magnetic_atom": -10.7}, {"order": "spins opposed in none of the Zr1–Zr1 pairs at 3.02 Å, all at 3.11 Å, all of the Zr3–Zr3 pairs at 3.46 Å and none at 3.52 Å", "energy_meV_per_magnetic_atom": -8.7}, {"order": "spins opposed in none of the Zr1–Zr1 pairs at 3.02 Å, none at 3.11 Å, none of the Zr3–Zr3 pairs at 3.46 Å and all at 3.52 Å", "energy_meV_per_magnetic_atom": -5.3}, {"order": "parallel spins", "energy_meV_per_magnetic_atom": 0}, {"order": "spins opposed in all of the Zr1–Zr1 pairs at 3.02 Å, all at 3.11 Å, all of the Zr3–Zr3 pairs at 3.46 Å and none at 3.52 Å (0.2 μB on Zr)", "energy_meV_per_magnetic_atom": 28}]}, "ground_state": {"method": "r²SCAN", "program": "dft", "energy_above_hull_meV_per_atom": 67}, "notes_on_the_results": {"notes": ["By their coarse meshes of k-points, the list's energies can be several meV off.", "Spins are parallel out to 3.05 Å, and opposed in all of the Zr1–Zr1 pairs at 3.10 Å. That leaves out the Zr atoms with smaller moments. The spins form alternating (102) layers, 3.2 Å apart.", "This is the lowest state found from 17 collinear starts. The list's distances and energies, per magnetic atom, are from rougher runs with fewer k-points, on the structure relaxed from parallel spins. With the two compared states relaxed and with the full k-points, this state lies 11.8 meV per magnetic atom below parallel spins. The list leaves out further states, from −4.8 up. The atoms that count as magnetic here are 1/3 of the Zr."]}}